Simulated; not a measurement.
{"formula": "BaInSn6", "space_group": "Amm2", "property": "orbital make-up of the electronic states", "method": {"name": "r²SCAN, with Löwdin's projections of the states", "program": "our DFT code", "known_error": "In our tests on 61 crystals, our DFT code and VASP agreed within 0.05 eV on a centre and 1 point on a share nine times in ten, but another choice of orbitals often changes a share by 10 to 60% of itself, and typically moves a centre by 0.1 eV, or by 0.3 for an early metal's d and 0.7 for a metal's p."}, "notes": ["Our DFT code projects the states on free atoms' orbitals, made orthogonal by Löwdin's method, and our own script averages over energy, so counts and shares are approximate.", "A shell's centre is the mean energy of the middle 80% of its filled states, over all its element's atoms, and its marks are the means around their 10% and 90% points. Its count includes its share of the bonds, so a formally empty shell has one too.", "Energies are from the Fermi level, and states are counted down to −17 eV. A shell may have gaps between its marks, so its centre is a mean and needn't be a level. Weight in a distant band can pull a mark far out, and the centre too.", "Densities of states are of both spins, and are converged to about 5%, except beside narrow peaks and in dips. Those at the Fermi level are averaged over about 0.1 eV, so beside a steep edge they take in its tail.", "The rest of the states lies in shells that aren't named, such as most elements' outer s, or in no orbital, as between the atoms. Most metals' empty p shells aren't projected on, so their neighbours' counts and shares take in part of that weight.", "The empty d shell of Ba is projected on for the shares, and not for the counts.", "The d shell of Ba is wide enough to take in part of the neighbours' states, so its weight at the Fermi level can be too high.", "These states are calculated without spin–orbit coupling, which would split Ba 5p, In 5p and Sn 5p.", "The remaining notes are on the crystal's structure and ground state.", "r²SCAN puts grey tin, the reference for Sn, about 0.1 eV per atom too far below white tin, the metal (against the real difference in Mehl et al., arXiv:2010.07168). So a metal's formation energy can be about 0.1 eV too high for each Sn atom, as our fit to measured intermetallics also finds, with a wide scatter. That changes its energy above the hull only where elemental Sn is a competing phase."], "structure": {"cell": {"a": 4.584, "b": 8.541, "c": 12.434}, "sites": [["Ba", "2a", 0, 0, 0], ["In", "2b", 0.5, 0, 0.2455], ["Sn", "2a", 0, 0, 0.4435], ["Sn", "2b", 0.5, 0, 0.7808], ["Sn", "4d", 0, 0.2479, 0.7525], ["Sn", "4e", 0.5, 0.1872, 0.5731]], "relaxed_in": "r²SCAN", "starting_structure": "a calculated one from the Alexandria database"}, "values": {"filled_shells": {"Ba 5p": {"electrons_per_atom": 6.0, "centre_eV": -13.98, "lower_mark_eV": -14.1, "upper_mark_eV": -13.6}, "In 5s": {"electrons_per_atom": 1.4, "centre_eV": -4.79, "lower_mark_eV": -8.6, "upper_mark_eV": -1.3}, "In 5p": {"electrons_per_atom": 1.8, "centre_eV": -3.63, "lower_mark_eV": -9.1, "upper_mark_eV": -0.5}, "Sn 5s": {"electrons_per_atom": 1.6, "centre_eV": -6.8, "lower_mark_eV": -9.9, "upper_mark_eV": -2.3}, "Sn 5p": {"electrons_per_atom": 2.5, "centre_eV": -2.89, "lower_mark_eV": -7.8, "upper_mark_eV": -0.6}}, "states_at_the_fermi_level_per_eV_per_atom": 0.44, "mean_states_per_eV_per_atom_in_ranges_from_the_fermi_level": {"−1.5 to 0 eV": 0.47, "−0.3 to 0 eV": 0.45, "0 to 0.3 eV": 0.45, "0 to 1.5 eV": 0.48}, "shares_at_the_fermi_level_percent": {"Sn 5p": 59, "Ba 5d": 13, "Sn 5s": 11, "In 5p": 9, "In 5s": 4, "the rest": 4}, "states_at_the_fermi_level_per_eV_per_atom_of_its_element": {"Ba 5d": 0.47, "In 5s": 0.13, "In 5p": 0.33, "Sn 5s": 0.066, "Sn 5p": 0.34}}, "ground_state": {"method": "r²SCAN", "program": "our DFT code", "energy_above_hull_meV_per_atom": 118, "magnetic_order": "none"}, "notes_on_the_results": {"notes": ["Within 1.5 eV of the Fermi level the density of states, per eV and atom and averaged over about 0.1 eV, is highest (0.57) at the upper end of that range. Within 1.5 eV of the Fermi level it is lowest (0.42) at −1.35 eV."]}, "run_times": {"this_property": ["Our DFT code, r²SCAN single point with density of states, 2 runs (8 atoms, 200 k-points, 1,400-point k-mesh for the density of states): 33 to 50 s each on 16 vCPUs (AMD EPYC).", "Of these, the runs added for the analysis of the shells (methods run: r²SCAN) used 13 vCPU-minutes.", "Of these, the runs added for the analysis of the Fermi level (methods run: r²SCAN) used 8.8 vCPU-minutes.", "A calculation may also rest on runs that weren't added for it."]}}